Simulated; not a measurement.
{"formula": "SrRhO3", "space_group": "Pnma", "property": "Bader charges", "method": {"name": "r²SCAN, with Bader's analysis of the density", "program": "our DFT code", "known_error": "In our tests on over 100 crystals, our DFT code's and VASP's mean charges of an element differed by 0.01 e in the median, and by about 0.3 e at most, in perchlorates, where our DFT code's match a calculation with all the electrons."}, "notes": ["A Bader charge is not an oxidation state: in a salt it's usually smaller, and in an alloy it also counts how the atoms share the space.", "Our own script averages the atoms' charges, and gives any maximum of the density on a bond between two like atoms of a non-metal or metalloid to those atoms.", "Electrons between the atoms, as in an electride, count as an atom's unless the density has a maximum there.", "The remaining notes are on the crystal's structure and ground state.", "Without a U, r²SCAN can turn an insulating oxide or halide with moments into a metal.", "r²SCAN can give a metal moments that are too large, or that the real one lacks, and can choose the wrong order."], "caution": "The crystal's structure or ground state is in some doubt; see the notes after the results.", "structure": {"cell": {"a": 5.564, "b": 7.85, "c": 5.554}, "sites": [["Sr", "4c", 0.0358, 0.25, 0.4942], ["Rh", "4a", 0, 0, 0], ["O", "4c", 0.489, 0.25, 0.5697], ["O", "8d", 0.2095, 0.5358, 0.7094]], "relaxed_in": "r²SCAN", "starting_structure": "a calculated one from the Materials Project"}, "values": {"mean_charges_e": {"Sr": 1.63, "Rh": 1.59, "O": -1.07}, "mean_basin_volumes_Å3": {"Sr": 15.0, "Rh": 10.8, "O": 11.6}}, "ground_state": {"method": "r²SCAN", "program": "our DFT code", "energy_above_hull_meV_per_atom": 19, "magnetic_order": "ferromagnetic"}, "notes_on_the_results": {"notes": ["The remaining notes are on the crystal's structure and ground state.", "The crystal lies 19 meV per atom above another structure of this formula, one built by analogy with a form of CaRhO₃, in space group Cmcm.", "The ground state leaves out spin–orbit coupling, which is strong on Rh, and can change or remove the moments, and with them the order and any gap."]}, "run_times": {"this_property": ["Our DFT code, r²SCAN single point with Bader charges (20 atoms, 512 k-points, spin-polarised): 75 s on 16 vCPUs (AMD EPYC)."]}}